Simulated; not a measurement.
{"formula": "Y2NpN4", "space_group": "Pbam", "property": "effective masses", "method": {"name": "r²SCAN without spin–orbit coupling or phonons, as the bare bands' conductivity masses, averaged over each edge's carriers at 300 K", "program": "The DFT code and BoltzTraP2 26.3.1"}, "notes": ["A carrier's mass is the harmonic mean over directions.", "The distance to the next band is the least at one k-point, among the states within 0.1 eV of the edge.", "The moments are held in their order, which a real crystal may have lost at 300 K. Another order, even of nearly the same energy, can halve or double a heavy mass.", "Values are capped at 50 mₑ. A heavier mass is only rough, and the interpolation's noise can make it far too light.", "In reality an actinide's 5f bands are much changed by spin–orbit coupling and by correlation, which are left out, so the figures for any edge that is made of them are only a rough guide.", "The remaining notes are on the crystal's structure and ground state.", "A partly filled 5f shell has several states in r²SCAN, and a calculation can end in one that is up to 0.1 eV per atom above the lowest, with another gap and another ranking of the magnetic orders.", "The ground state's moments on neptunium are the spins alone, without the orbital moments that spin–orbit coupling brings. The real moments on neptunium, and their order, may be quite different, or they may vanish.", "r²SCAN puts the filled 5f levels of neptunium too high and the empty ones too low, so the real gap may be much wider than r²SCAN's.", "With spin–orbit coupling a gap in r²SCAN is usually too narrow, so it needn't be nearer the real one than the gap without.", "r²SCAN can choose the wrong magnetic order, or give one to a crystal that really has none."], "caution": "Some of these results are doubtful; see the notes after them.", "values": {"electron_mass_mₑ": 1.3, "electron_masses_by_direction_mₑ": {"along c": 0.87, "along a": 0.91, "along b": 9.1}, "electron_density_of_states_mass_mₑ": 2.8, "effective_density_of_conduction_states_at_300_K_per_cm3": 1.2e+20, "distance_to_the_next_conduction_band_of_its_spin_eV": 0.0, "hole_mass_mₑ": 6.6, "hole_masses_by_direction_mₑ": {"along b": 4.4, "along a": 4.6, "along c": "over 50"}, "hole_density_of_states_mass_mₑ": 7.9, "effective_density_of_valence_states_at_300_K_per_cm3": 5.6e+20, "distance_to_the_next_valence_band_of_its_spin_eV": 0.0}, "structure": {"cell": {"a": 5.808, "b": 9.597, "c": 3.519}, "sites": [["Y", "4g", 0.0694, 0.3219, 0], ["Np", "2b", 0, 0, 0.5], ["N", "4g", 0.2307, 0.0473, 0], ["N", "4h", 0.1393, 0.807, 0.5]], "relaxed_in": "r²SCAN", "starting_structure": "a calculated one from the Alexandria database"}, "ground_state": {"method": "r²SCAN", "program": "dft", "energy_above_hull_meV_per_atom": 0, "magnetic_order": "antiferromagnetic"}, "notes_on_the_results": {"notes": ["Two bands of one spin meet at the conduction bottom, to within 5 meV.", "Holes: 4.36 mₑ along b, 4.59 along a and 210 along c, with a harmonic mean of 6.64. Their density-of-states mass, with all bands and valleys, is 7.94 mₑ. At the edge's own wavevector, the next band of its spin lies 0.17 eV lower. Among the states within 0.1 eV of the edge, that vertical distance falls to zero.", "The gap of these bands, 1.03 eV, is well under HSE06's, 2.18, so their edges may be other states than the real ones, or have other shapes.", "The magnetic cell is twice as large as the crystal's primitive cell. That folds the bands, so the next band can be the same one, brought from another wavevector."], "on_the_method": {"known_error": "We have no test on magnets or on bands as narrow as its holes', whose masses depend strongly on the functional, and whose real carriers often hop as small polarons."}}, "run_times": {"this_property": ["r²SCAN single point with band energies, 7 runs (28 atoms, 96 k-points, spin-polarised): from 22 s (bands at 1 k-point) to 2.1 min (bands at 320 k-points) on 16 vCPUs, summing to 9.0 min.", "BoltzTraP2, band interpolation and Boltzmann transport (28 atoms, 20 bands, 482 irreducible k-points): 17 s on 4 vCPUs (AMD EPYC).", "Together these used 2.4 vCPU-hours."]}}